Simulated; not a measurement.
{"formula": "C14H10N2O4PtS4", "space_group": "P-1", "property": "band gap", "method": {"name": "HSE06, without phonons or spin–orbit coupling, but for the values that name the coupling", "program": "dft", "known_error": ""}, "notes": ["The change that spin–orbit coupling makes to the gap is from HSE06 made self-consistent with it.", "Coordinates of k are in the reciprocal axes of the conventional cell."], "structure": {"cell": {"a": 7.104, "b": 8.093, "c": 8.235, "alpha": 83.3, "beta": 68.8, "gamma": 63.22}, "sites": [["N", "2i", 0.0165, 0.6821, 0.3689], ["H", "2i", 0.1005, 0.4803, 0.7004], ["H", "2i", 0.1351, 0.2507, 0.5285], ["H", "2i", 0.1444, 0.8409, 0.4304], ["H", "2i", 0.2415, 0.3768, 0.037], ["H", "2i", 0.4942, 0.7161, 0.1769], ["Pt", "1a", 0, 0, 0], ["C", "2i", 0.0386, 0.555, 0.2638], ["C", "2i", 0.1766, 0.7376, 0.339], ["C", "2i", 0.2294, 0.4791, 0.1188], ["C", "2i", 0.371, 0.6656, 0.1957], ["C", "2i", 0.3996, 0.5362, 0.0797], ["C", "2i", 0.4306, 0.7896, 0.6525], ["C", "2i", 0.4895, 0.9253, 0.7167], ["O", "2i", 0.3267, 0.0751, 0.3659], ["O", "2i", 0.4287, 0.314, 0.475], ["S", "2i", 0.1704, 0.7919, 0.7632], ["S", "2i", 0.3008, 0.0675, 0.8993]], "relaxed_in": "r²SCAN+rVV10", "starting_structure": "a measured one from the Crystallography Open Database"}, "values": {"band_gap_eV": 1.7, "gap_type": "direct", "valence_top_at": "zone-boundary point k = (0.5, 0.5, 0.5)", "conduction_bottom_at": "zone-boundary point k = (0.5, 0.5, 0.5)", "least_direct_gap_eV": 1.7, "band_gap_with_spin_orbit_eV": 1.6, "least_direct_gap_with_spin_orbit_eV": 1.6}, "ground_state": {"method": "r²SCAN+rVV10", "program": "dft", "energy_above_hull_meV_per_atom": 223, "band_gap_eV": 0.92, "band_gap_with_spin_orbit_eV": 0.83, "magnetic_order": "none"}, "run_times": {"this_property": ["HSE06 single point with band energies (35 atoms, 48 k-points, bands at 4 k-points): 38 s on 32 vCPUs (Intel Xeon).", "HSE06 single point with band energies (35 atoms, 12 k-points, bands at 2 k-points): 36 s on 16 vCPUs (Intel Xeon).", "HSE06+SOC single point with band energies (35 atoms, 12 k-points, bands at 2 k-points): 1.9 min on 32 vCPUs (Intel Xeon).", "Together these used 89 vCPU-minutes."]}}